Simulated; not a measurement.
{"formula": "La5Ir2O12", "space_group": "C2/m", "property": "Mössbauer parameters", "of": {"nucleus": "193Ir"}, "method": {"name": "r²SCAN", "program": "dft", "known_error": "These runs use the DFT code's usual PAW data, as the ground state did."}, "notes": ["The hyperfine field rests on the calculated magnetic order, leaves out its orbital and dipolar parts, which can be as large, and isn't given as a value. It has hardly been tested at this nucleus, and may be several times off.", "Spin–orbit coupling is left out, which can move the gradients at and beside Ir. In our tests it moved some heavy elements' by next to nothing, and Bi's in Bi₂Se₃ by over half.", "The gradients are those of the magnetic state, whose order, uneven filling of the orbitals or slight distortion can give a site a gradient or an asymmetry that the structure's symmetry forbids.", "The gradient at Ir depends on how its open d shell is filled, which spin–orbit coupling, left out here, can change. In our tests on four salts of Fe with nearly degenerate d orbitals, the splittings were mostly 1.6 to 3 times too large.", "The remaining notes are on the crystal's structure and ground state.", "The magnetic orders were compared without spin–orbit coupling, which is strong on Ir, and can change which is lowest.", "r²SCAN can choose the wrong magnetic order, or give one to a crystal that really has none."], "caution": "The crystal's structure or ground state is in some doubt; see the notes after the results.", "values": {"sites": {"Ir": {"isomer_shift_mm_per_s": -0.4, "quadrupole_splitting_mm_per_s": -2.06, "Vzz_1e21_V_per_m2": -13.2, "asymmetry": 0.24, "Vzz_axis": "along c", "contact_hyperfine_field_T": null}}}, "structure": {"cell": {"a": 12.89, "b": 6.2, "c": 7.67, "beta": 107.08}, "sites": [["La", "2a", 0, 0, 0], ["La", "4i", 0.3055, 0, 0.6646], ["La", "4i", 0.3069, 0, 0.1424], ["Ir", "4h", 0, 0.2464, 0.5], ["O", "4i", -0.0002, 0, 0.3353], ["O", "4i", 0.4989, 0, 0.6676], ["O", "8j", 0.1537, 0.2476, 0.0776], ["O", "8j", 0.159, 0.2627, 0.5792]], "relaxed_in": "r²SCAN", "starting_structure": "a calculated one from the Alexandria database"}, "ground_state": {"method": "r²SCAN", "program": "dft", "energy_above_hull_meV_per_atom": 0, "magnetic_order": "antiferromagnetic"}, "notes_on_the_results": {"notes": ["The parameters are for atoms at rest. Velocities are for the γ ray of 73 keV. The splitting has the sign of eQVzz, for the ground level's tabulated quadrupole moment Q of +751 mb (Stone, IAEA, INDC(NDS)-0833, 2021).", "At Ir the calculation gives a contact hyperfine field of size 45.9 T.", "By Löwdin's projections in the DFT code, Ir's d orbitals hold 6.91 electrons, and dxy + dx²−y² − (dxz + dyz)/2 − dz² is −0.48, with z along the axis of Vzz. These counts move charge from anions to cations, so they compare only between sites with like neighbours, and to about 0.03 electron. A positive imbalance makes Vzz more positive, but uneven p orbitals, which aren't counted, often outweigh it.", "The isomer shift is against Ir metal, from the density at the nucleus by a straight line that is fitted to the measured shifts of 7 sites. So few sites make the known error itself unsure, and five of them are complex ions, which we calculated in salts of our own choice.", "The remaining notes are on the crystal's structure and ground state.", "Without a U, the gap in r²SCAN of a compound with moments on an open d shell can be several times too narrow.", "We don't give the band gap with spin–orbit coupling, which is in doubt."]}, "run_times": {"this_property": ["r²SCAN single point with electric field gradients (38 atoms, 80 k-points, spin-polarised): 2.0 min on 16 vCPUs (Intel Xeon).", "r²SCAN single point (38 atoms, 80 k-points, spin-polarised): 1.8 min on 16 vCPUs (AMD EPYC).", "Together these used 60 vCPU-minutes."]}}